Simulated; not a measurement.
{"formula": "TaPd6Ga", "space_group": "P4/mmm", "property": "plasma frequency and Fermi velocity", "method": {"name": "r²SCAN", "program": "The DFT code and BoltzTraP2 26.3.1", "known_error": "In our tests on 28 metals, its plasma frequencies missed the measured ones by 13% in the median and were mostly too high, most of all in the magnets Fe and FeSn, at 1.7 and 2.6 times the measured."}, "notes": ["BoltzTraP2 interpolated the bands from 405 irreducible k-points. The sums over the Fermi surface are at 300 K, without spin–orbit coupling. The plasma frequency is Drude's, unscreened. All electrons are taken to have one mean free path λ, which isn't calculated. Correlations that make electrons heavier are left out."], "values": {"plasma_frequency_eV": 2.48, "rms_fermi_velocity_1e5_m_per_s": 5.06, "resistivity_times_mean_free_path_1e-16_ohm_m2": 43.8, "lowest_plasma_frequency_eV": 2.39, "highest_plasma_frequency_eV": 2.53, "resistivity_times_mean_free_path_along_best_axis_1e-16_ohm_m2": 43.0, "resistivity_times_mean_free_path_along_worst_axis_1e-16_ohm_m2": 45.3}, "structure": {"cell": {"a": 3.911, "c": 7.811}, "sites": [["Ta", "1a", 0, 0, 0], ["Pd", "1c", 0.5, 0.5, 0], ["Pd", "1d", 0.5, 0.5, 0.5], ["Pd", "4i", 0, 0.5, 0.2462], ["Ga", "1b", 0, 0, 0.5]], "relaxed_in": "r²SCAN", "starting_structure": "a calculated one from the Alexandria database"}, "ground_state": {"method": "r²SCAN", "program": "dft", "energy_above_hull_meV_per_atom": 0, "magnetic_order": "none"}, "notes_on_the_results": {"notes": ["The plasma frequency is 2.53 eV in the ab plane and 2.39 along c, with a root mean square of 2.48. On their own k-mesh, these sums have 0.14 states per eV and atom at the Fermi level.", "The resistivity times λ is 43.0 × 10⁻¹⁶ Ω m² in the ab plane and 45.3 along c, with a harmonic mean of 43.8."]}, "run_times": {"this_property": ["r²SCAN single point with band energies, 2 runs (8 atoms, 384 k-points): 19 s (bands at 168 k-points) and 22 s (bands at 72 k-points) on 4 vCPUs (AMD EPYC).", "r²SCAN single point with band energies, 3 runs (8 atoms, 384 k-points): from 11 s to 12 s (both of those: bands at 320 k-points) on 16 vCPUs (AMD EPYC), summing to 34 s.", "BoltzTraP2, band interpolation and Boltzmann transport, 3 runs (8 atoms, 5 bands): from 6 s (72 irreducible k-points) to 7 s (405 irreducible k-points) on 4 vCPUs (AMD EPYC), summing to 19 s.", "Together these used 13 vCPU-minutes."]}}